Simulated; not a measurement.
{"formula": "Rb3MgH5", "space_group": "I4/mcm", "property": "orbital make-up of the electronic states", "method": {"name": "r²SCAN, with Löwdin's projections of the states", "program": "our DFT code", "known_error": "In our tests on 61 crystals, our DFT code and VASP agreed within 0.05 eV on a centre and 1 point on a share nine times in ten, but another choice of orbitals often changes a share by 10 to 60% of itself, and typically moves a centre by 0.1 eV, or by 0.3 for an early metal's d and 0.7 for a metal's p."}, "notes": ["Our DFT code projects the states on free atoms' orbitals, made orthogonal by Löwdin's method, and our own script averages over energy, so counts and shares are approximate.", "A shell's centre is the mean energy of the middle 80% of its filled states, over all its element's atoms, and its marks are the means around their 10% and 90% points. Its count includes its share of the bonds, so a formally empty shell has one too.", "Energies are from the valence-band top, and states are counted down to −12 eV, or −17 for Rb 4p. A shell may have gaps between its marks, so its centre is a mean and needn't be a level. Weight in a distant band can pull a mark far out, and the centre too.", "The shares of the highest filled and the lowest empty state are means over any states that are degenerate with them. Those within 0.3 eV can differ, since a flatter band nearby can outweigh that state.", "These states are calculated without spin–orbit coupling, which would split Rb 4p.", "The remaining notes are on the crystal's structure and ground state.", "The gap in r²SCAN is typically 20 to 30% too narrow, by our tests."], "caution": "Some of these results are doubtful; see the notes after them.", "values": {"filled_shells": {"Rb 4p": {"electrons_per_atom": 6.0, "centre_eV": -10.82, "lower_mark_eV": -11.0, "upper_mark_eV": -10.6}, "H 1s": {"electrons_per_atom": 1.6, "centre_eV": -1.55, "lower_mark_eV": -3.2, "upper_mark_eV": -0.4}}, "shares_within_0.3_eV_of_the_valence_band_top_percent": {"H 1s": 86, "the rest": 14}, "shares_within_0.3_eV_of_the_conduction_band_bottom_percent": {"H 1s": 4, "the rest": 96}, "shares_of_the_highest_filled_state_percent": {"H 1s": 94, "the rest": 6}, "shares_of_the_lowest_empty_state_percent": {"H 1s": 1, "the rest": 99}}, "structure": {"cell": {"a": 7.885, "c": 12.296}, "sites": [["Rb", "4a", 0, 0, 0.25], ["Rb", "8h", 0.1794, 0.6794, 0], ["Mg", "4b", 0, 0.5, 0.25], ["H", "4c", 0, 0, 0], ["H", "16l", 0.1308, 0.6308, 0.3418]], "relaxed_in": "r²SCAN", "starting_structure": "a calculated one from the Materials Project"}, "ground_state": {"method": "r²SCAN", "program": "our DFT code", "energy_above_hull_meV_per_atom": 15, "magnetic_order": "none"}, "notes_on_the_results": {"notes": ["The highest energy at which Rb 4p holds most of the states is −10.48 eV, and the next band begins 6.40 eV above that.", "The rest of the states lies in shells that aren't named, such as most elements' outer s, or in no orbital, as between the atoms. At the conduction-band bottom it is so large that the named shells are a poor description. Most metals' empty p shells aren't projected on, so their neighbours' counts and shares take in part of that weight."]}, "run_times": {"this_property": ["Our DFT code, r²SCAN single point with density of states (18 atoms, 4×4×4 k-mesh, 9×9×9 k-mesh for the density of states): 15 s on 16 vCPUs (AMD EPYC)."]}}